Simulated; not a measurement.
{"material": "Pm-3m LaPd₃(111) on Fm-3m Ir₂P(111)", "family": "joints between two conductors", "design": {"substrate": "Ir2P", "film": "LaPd3", "fit": 1}, "method": "One abrupt interface between two stoichiometric slabs in vacuum, at 0 K, with the film strained to the substrate. Indices are on the axes of each space group's standard setting. Each crystal was relaxed beforehand in r²SCAN+rVV10 in VASP. The learned potential PET-MAD ranked its faces and endings, and with D3 chose the arrangement, and but for magnetic metals and some other magnets set the film's thinning and inner displacements and each slab's far face, which DFT holds as they are. r²SCAN+rVV10 in our DFT code (PAW, 480 eV, dipole correction) relaxed up to 6 Å on each side of the interface, and the same atoms of each slab alone, for up to three pairs of endings. The values are those of the pair with the highest work of separation less the cost of its two cuts, which is the potential's less what the bare slabs gain in DFT.", "check_against_measurements": {"summary": "The works were compared with published values for 30 pairs. The 6 pairs of solid elements, whose values rest on estimated surface energies, were 0.27 J/m² off (root mean square), but the 24 of a metal on a carbide, nitride or boride, mostly measured as liquid drops and then raised by 28% (the median by which the solid metals' calculated surface energies exceed their liquids' measured surface tensions), were 1.3 J/m² too high on average, and their differences hardly beat predicting none (1.15 against 1.26 J/m²). The work functions of 41 faces, nearly all of elements, were 0.31 eV off, and 0.11 eV too low on average. Works between other compounds, and the distance, are unchecked. About a fifth of the library was added after this comparison: most of its magnets, ordered alloys and semimetals, every crystal of over 24 atoms, and those with Pr, Nd or a noble gas.", "properties": {"work of separation": {"bar": "missed, with an error in a change of 1.18 J/m², against a bar of 0.45 and 1.44 for predicting no change", "least_change_taken_as_resolved": "1.45 J/m²"}, "contact potential": {"bar": "missed, with an error in a change of 0.41 eV, against a bar of 0.30 and 0.82 for predicting no change", "least_change_taken_as_resolved": "0.45 eV"}}}, "warnings": ["Nothing tests how far the two crystals would react in time, or whether this interface could be grown. Other faces, endings or oxygen contents can give very different values."], "caution": "Some of these results are doubtful; see the notes after them.", "substrate": {"formula": "Ir2P", "space_group": "Fm-3m", "lattice_lengths_A": [5.531, 5.531, 5.531], "face": "(111)", "cells_in_the_ending": 1, "outer_planes_before_relaxing": "Ir, P at 0.8 Å, Ir at 1.6 Å", "on_the_relaxed_bare_face": "each element's outermost atom lies at a depth of 0.0 Å for Ir and 0.7 Å for P", "bare_work_function_eV": 5.05}, "film": {"formula": "LaPd3", "space_group": "Pm-3m", "lattice_lengths_A": [4.184, 4.184, 4.184], "face": "(111)", "cells_in_the_ending": 1, "outer_planes_before_relaxing": "LaPd₃, LaPd₃ at 2.4 Å", "on_the_relaxed_bare_face": "each element's outermost atom lies at a depth of 0.0 Å for La and 0.2 Å for Pd", "note": "The lattice lengths are the unstrained crystal's, and the bare levels the strained film's.", "bare_work_function_eV": 3.7}, "fit": "3 cells of LaPd₃(111) on 7 of Ir₂P(111), with [1-21] along [2-31], in 92.7 Å² and 144 atoms; the film is strained by +1.0% and +1.0% in the plane and −0.7% along its normal", "values": {"work_of_separation_J_per_m2": 2.88, "shortest_distance_across_A": 2.34, "contact_potential_eV": -1.35}, "standard_errors": {}, "definitions": {"work_of_separation_J_per_m2": "The energy to part the interface into two relaxed slabs, with the film still strained.", "shortest_distance_across_A": "The shortest distance between an atom of the substrate and one of the film.", "contact_potential_eV": "The film's work function less the substrate's, on the bare faces that join."}, "search": ["the learned potential PET-MAD, with D3's dispersion, relaxed 32 placings, and has a work of separation of 3.14 J/m² for this one", "Ir₂P ends, before relaxing and in one cell of its face, in Ir, P at 0.8 Å, Ir at 1.6 Å", "LaPd₃ ends, before relaxing and in one cell of its face, in LaPd₃, LaPd₃ at 2.4 Å"], "other_endings": [], "bonding": "shortest distance across 2.34 Å (Pd–P, the film's atom first); contacts within 1.17 times their covalent radii and 0.7 Å of both atoms' shortest: Pd–P 3.2 per nm² at 2.34–2.79 Å, Pd–Ir 19.4 per nm² at 2.66–3.23 Å, La–Ir 6.5 per nm² at 2.75–3.35 Å, La–P 3.2 per nm² at 3.16–3.40 Å", "structure": {"cell_A": [[-1.955, 10.161, 0.0], [-7.822, -6.774, 0.0], [0.0, 0.0, 36.0]], "symbols": "Ir P Ir Ir P Ir Ir P Ir Ir P Ir Ir P Ir Ir P Ir Ir P Ir Ir P Ir Ir P Ir Ir P Ir Ir P Ir Ir P Ir Ir P Ir Ir P Ir Ir P Ir Ir P Ir Ir P Ir Ir P Ir Ir P Ir Ir P Ir Ir P Ir Ir P Ir Ir P Ir Ir P Ir Ir P Ir Ir P Ir Ir P Ir Ir P Ir La Pd Pd Pd La Pd Pd Pd La Pd Pd Pd La Pd Pd Pd La Pd Pd Pd La Pd Pd Pd La Pd Pd Pd La Pd Pd Pd La Pd Pd Pd La Pd Pd Pd La Pd Pd Pd La Pd Pd Pd La Pd Pd Pd La Pd Pd Pd La Pd Pd Pd", "substrate_atoms": 84, "positions_from_the_learned_potential_A": [[-5.86, -1.13, 6.53], [-3.91, 6.77, 7.19], [-3.91, -2.26, 8.09], [-3.91, 6.77, 9.63], [-3.91, -2.26, 10.45], [-5.87, -1.13, 11.24], [-3.91, -2.26, 12.84], [-5.86, -1.12, 13.62], [-3.91, 6.77, 14.43], [-5.86, -1.09, 16.03], [-5.86, -3.35, 16.82], [-3.85, -2.28, 17.46], [-7.82, 2.25, 6.53], [-3.91, -0.0, 7.19], [-5.86, 1.13, 8.09], [-3.91, -0.0, 9.63], [-5.87, 1.13, 10.45], [-7.82, 2.26, 11.24], [-5.86, 1.13, 12.83], [-7.82, 2.26, 13.63], [-3.91, -0.0, 14.42], [-7.84, 2.24, 16.09], [-7.8, 0.01, 16.82], [-5.82, 1.15, 17.69], [-3.91, 2.25, 6.53], [-9.77, 3.38, 7.19], [-1.95, 1.13, 8.09], [-9.78, 3.39, 9.63], [-1.96, 1.13, 10.45], [-3.91, 2.26, 11.24], [-1.95, 1.13, 12.84], [-3.92, 2.26, 13.63], [-9.75, 3.37, 14.43], [-3.93, 2.25, 15.99], [-3.9, 0.04, 16.83], [-1.97, 1.14, 17.62], [-5.86, 5.64, 6.53], [-1.95, 3.38, 7.19], [-3.91, 4.51, 8.09], [-1.95, 3.39, 9.63], [-3.91, 4.52, 10.45], [-5.87, 5.64, 11.24], [-3.93, 4.51, 12.84], [-5.88, 5.64, 13.61], [-1.96, 3.39, 14.42], [-5.91, 5.63, 15.96], [-5.91, 3.37, 16.87], [-3.92, 4.52, 17.47], [-7.82, -4.52, 6.53], [-5.86, 3.38, 7.19], [-7.82, 4.51, 8.09], [-5.87, 3.39, 9.63], [-7.82, 4.52, 10.45], [-7.82, -4.52, 11.24], [-7.82, 4.53, 12.83], [-7.82, -4.51, 13.62], [-5.9, 3.36, 14.45], [-7.84, -4.53, 15.98], [-0.03, -0.0, 16.85], [-7.85, 4.57, 17.58], [-1.95, 5.64, 6.53], [-5.86, -3.39, 7.19], [-7.82, -2.26, 8.09], [-5.87, -3.39, 9.63], [-7.82, -2.26, 10.45], [-1.96, 5.64, 11.24], [-7.83, -2.25, 12.83], [-1.95, 5.65, 13.62], [-5.89, -3.36, 14.43], [-1.91, 5.66, 16.0], [-1.95, 3.37, 16.79], [-7.8, -2.31, 17.56], [-1.95, -1.13, 6.53], [-7.82, -0.0, 7.19], [-1.95, 7.9, 8.09], [-7.82, -0.0, 9.63], [-1.96, 7.9, 10.45], [-1.96, -1.13, 11.24], [-1.96, 7.9, 12.83], [-1.95, -1.12, 13.62], [-7.81, 0.02, 14.43], [-1.93, -1.11, 15.98], [-3.87, 6.75, 16.77], [-2.03, 7.89, 17.67], [-5.61, 5.14, 29.47], [-1.71, 8.51, 29.27], [-2.68, 5.73, 29.27], [-2.65, -2.21, 29.27], [-4.3, -1.64, 26.97], [-4.33, 6.24, 26.98], [-1.37, -1.03, 26.98], [-5.23, -4.47, 26.98], [-2.99, 7.4, 24.58], [-6.9, 4.01, 24.58], [-3.97, -3.33, 24.58], [-3.96, 4.57, 24.58], [-5.57, 5.17, 22.09], [-9.31, 1.95, 22.38], [-2.66, 5.5, 22.35], [-2.68, -2.2, 22.01], [-4.85, -1.18, 19.77], [-4.62, 6.37, 19.37], [-5.49, 3.49, 19.43], [-5.28, -4.39, 19.87], [-7.56, -0.51, 29.47], [-3.67, 2.86, 29.27], [-4.63, 0.09, 29.27], [-6.56, 2.31, 29.27], [-8.21, 2.88, 26.97], [-6.29, 0.59, 26.98], [-5.28, 3.48, 26.98], [-1.32, 6.82, 26.98], [-4.94, 1.75, 24.58], [-1.03, 5.14, 24.58], [-7.88, 1.18, 24.58], [-5.92, -1.07, 24.58], [-7.62, -0.5, 22.2], [-3.65, 2.83, 22.16], [-4.62, 0.07, 22.27], [-6.49, 2.35, 22.11], [-8.25, 2.7, 19.77], [-7.89, -0.17, 19.2], [-7.24, -2.63, 20.14], [-2.38, 7.24, 20.39], [-1.7, 0.62, 29.47], [-5.62, -2.78, 29.27], [-6.59, -5.56, 29.27], [-0.69, 3.43, 29.27], [-2.34, 4.01, 26.97], [-0.42, 1.72, 26.98], [-7.24, -2.16, 26.98], [-3.28, 1.17, 26.98], [-6.9, -3.89, 24.58], [-2.99, -0.51, 24.58], [-2.01, 2.31, 24.58], [-0.05, 0.06, 24.58], [-1.69, 0.54, 22.01], [-5.51, -2.71, 22.28], [-6.56, -5.51, 22.14], [-0.81, 3.35, 22.3], [-2.31, 4.08, 19.79], [-8.03, -5.15, 19.61], [-1.9, -0.9, 19.32], [-3.73, 1.4, 19.72]], "relaxed_positions_A": [[-5.86, -1.13, 6.53], [-3.91, 6.77, 7.19], [-3.91, -2.26, 8.09], [-3.91, 6.77, 9.63], [-3.91, -2.26, 10.45], [-5.87, -1.13, 11.24], [-3.9, -2.28, 12.85], [-5.87, -1.13, 13.63], [-3.89, 6.76, 14.48], [-5.87, -1.07, 16.08], [-5.86, -3.34, 16.82], [-3.83, -2.27, 17.44], [-7.82, 2.25, 6.53], [-3.91, -0.0, 7.19], [-5.86, 1.13, 8.09], [-3.91, -0.0, 9.63], [-5.87, 1.13, 10.45], [-7.82, 2.26, 11.24], [-5.86, 1.12, 12.82], [-7.82, 2.25, 13.62], [-3.92, -0.01, 14.44], [-7.85, 2.23, 16.14], [-7.8, 0.01, 16.84], [-5.77, 1.17, 17.75], [-3.91, 2.25, 6.53], [-9.77, 3.38, 7.19], [-1.95, 1.13, 8.09], [-9.78, 3.39, 9.63], [-1.96, 1.13, 10.45], [-3.91, 2.26, 11.24], [-1.95, 1.12, 12.85], [-3.92, 2.25, 13.62], [-9.72, 3.36, 14.43], [-3.9, 2.24, 16.0], [-3.9, 0.03, 16.83], [-1.98, 1.14, 17.68], [-5.86, 5.64, 6.53], [-1.95, 3.38, 7.19], [-3.91, 4.51, 8.09], [-1.95, 3.39, 9.63], [-3.91, 4.52, 10.45], [-5.87, 5.64, 11.24], [-3.93, 4.51, 12.85], [-5.87, 5.63, 13.63], [-1.96, 3.39, 14.44], [-5.91, 5.61, 15.98], [-5.91, 3.36, 16.87], [-3.92, 4.5, 17.48], [-7.82, -4.52, 6.53], [-5.86, 3.38, 7.19], [-7.82, 4.51, 8.09], [-5.87, 3.39, 9.63], [-7.82, 4.52, 10.45], [-7.82, -4.52, 11.24], [-7.81, 4.54, 12.84], [-7.82, -4.53, 13.62], [-5.9, 3.33, 14.47], [-7.85, -4.56, 16.0], [-0.02, -0.0, 16.86], [-7.86, 4.59, 17.6], [-1.95, 5.64, 6.53], [-5.86, -3.39, 7.19], [-7.82, -2.26, 8.09], [-5.87, -3.39, 9.63], [-7.82, -2.26, 10.45], [-1.96, 5.64, 11.24], [-7.83, -2.25, 12.84], [-1.95, 5.64, 13.63], [-5.89, -3.36, 14.47], [-1.89, 5.64, 16.05], [-1.95, 3.34, 16.81], [-7.82, -2.38, 17.59], [-1.95, -1.13, 6.53], [-7.82, -0.0, 7.19], [-1.95, 7.9, 8.09], [-7.82, -0.0, 9.63], [-1.96, 7.9, 10.45], [-1.96, -1.13, 11.24], [-1.96, 7.88, 12.83], [-1.95, -1.14, 13.62], [-7.81, 0.02, 14.44], [-1.92, -1.08, 15.98], [-3.86, 6.73, 16.81], [-2.06, 7.91, 17.69], [-5.62, 5.16, 29.54], [-1.73, 8.52, 29.34], [-2.69, 5.75, 29.34], [-2.66, -2.19, 29.34], [-4.31, -1.62, 27.04], [-4.35, 6.26, 27.05], [-1.39, -1.01, 27.05], [-5.25, -4.45, 27.05], [-3.01, 7.41, 24.65], [-6.92, 4.03, 24.65], [-3.98, -3.31, 24.65], [-3.98, 4.59, 24.65], [-5.59, 5.16, 22.18], [-9.35, 1.92, 22.43], [-2.68, 5.56, 22.41], [-2.65, -2.2, 22.07], [-4.77, -1.26, 19.82], [-4.66, 6.34, 19.46], [-5.49, 3.48, 19.49], [-5.34, -4.43, 19.96], [-7.58, -0.49, 29.54], [-3.68, 2.88, 29.34], [-4.65, 0.11, 29.34], [-6.57, 2.32, 29.34], [-8.22, 2.9, 27.04], [-6.3, 0.61, 27.05], [-5.3, 3.5, 27.05], [-1.34, 6.84, 27.05], [-4.96, 1.77, 24.65], [-1.05, 5.15, 24.65], [-7.89, 1.2, 24.65], [-5.94, -1.05, 24.65], [-7.61, -0.48, 22.25], [-3.67, 2.85, 22.24], [-4.63, 0.08, 22.32], [-6.51, 2.34, 22.18], [-8.3, 2.74, 19.83], [-7.84, -0.15, 19.18], [-7.25, -2.6, 20.18], [-2.35, 7.23, 20.39], [-1.71, 0.64, 29.54], [-5.64, -2.77, 29.34], [-6.6, -5.54, 29.34], [-0.71, 3.45, 29.34], [-2.36, 4.03, 27.04], [-0.44, 1.74, 27.05], [-7.25, -2.14, 27.05], [-3.3, 1.19, 27.05], [-6.92, -3.88, 24.65], [-3.01, -0.49, 24.65], [-2.03, 2.33, 24.65], [-0.07, 0.08, 24.65], [-1.7, 0.58, 22.13], [-5.53, -2.71, 22.34], [-6.59, -5.52, 22.23], [-0.82, 3.4, 22.35], [-2.35, 4.11, 19.85], [-8.13, -5.09, 19.71], [-1.86, -0.89, 19.41], [-3.72, 1.41, 19.8]], "largest_force_eV_per_A": 0.035}, "notes_on_the_results": {"warnings": ["The joined cell has rearranged, moving an atom of Pd in LaPd₃ by 1.9 Å, and another search could end elsewhere."]}, "run_times": ["structure search with the learned potential PET-MAD and D3 (144 atoms): 254 s on 16 vCPUs (AMD EPYC).", "r²SCAN+rVV10 relaxation of a slab in our DFT code, 3 runs (60 to 144 atoms): 78 to 575 s each on 16 vCPUs (Intel Xeon).", "r²SCAN+rVV10 single point of a slab in our DFT code (144 atoms): 253 s on 60 vCPUs (Intel Xeon).", "r²SCAN+rVV10 single point of a slab in our DFT code, 2 runs (60 to 84 atoms): 184 to 280 s each on 16 vCPUs (Intel Xeon)."]}